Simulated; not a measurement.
{"series": "interstitial H in a stack of amorphous HfO₂ on monolayer MoS₂, by its depth at interface 1, monolayer MoS₂ under amorphous HfO₂", "what_changes": "its depth, and with it the local bonds and strain, and the potential of any built-in field, which in a glass is an accident of this small cell", "about": "These values are gathered from the members' own records, and the series may have further members that aren't given here. A pair of members is compared in the methods that have both. The methods disagree on it if two put it in opposite orders, each by more than any stated margin, and it's otherwise too close to tell if one is within that margin. Signs are counted likewise. A percentage is null where the mean size is within the margin. Agreement between methods doesn't show that they're right.", "quantities": [{"quantity": "the formation energy of charge 0, in eV, with atoms exchanged with their elements"}, {"quantity": "the level +1/0, in eV over the valence edge of monolayer MoS₂", "methods_and_checks": ["Plane-wave PAW DFT, with waves that fade out about a cutoff of 510 eV and end at 561, the one k-point (¼, ¼, ¼) and 0.01 eV of Gaussian smearing. The meta-GGA r²SCAN and the screened hybrid HSE06 each relaxed all the atoms, at a fixed lattice. In this stack r²SCAN has rVV10 and HSE06 has D3(BJ), and the others have no dispersion. In the model that corrects for periodic images, the sheet has its bulk crystal's permittivities over one layer's spacing, and a further 0.6 Å of vacuum, with smoothed edges, parts it from the insulator on each side. That width was fitted to the far atoms' potentials in 58 charged states of such stacks with glasses, and in five with h-BN. Each cell is a periodic stack of 200 to 350 atoms or so, and a charge's images are corrected for in a model of layered dielectrics. Each charge has the lowest form that a search found near that site with the charge kept at the defect. Where a level lies outside the stack's gap, one of its charges is only metastable, and may lie several eV over a form that gives its carrier to the bands. A layer's band edges are calculated apart, in the same functional on a k-mesh, and lined up by the potential at its inner atoms. They are the bulk material's, and lack a thin layer's confinement, though a monolayer's are those of the lone sheet. A crystal's have r²SCAN's shift from spin–orbit coupling, which nothing else has, and a glass's lie in the tails of its bands. Against 10 measured levels of dangling bonds at Si and SiC under SiO₂, HSE06 was 0.58 eV off on average (28% of the gap). That failed our check, as it did no better between like cases than predicting no change. On Si its +1/0 levels were on average 0.31 eV too low (28%), and its 0/−1 levels 0.13 eV too high (12%). On SiC those of a C adatom over a second-layer C, which may not be the measured centre, were 2.01 eV too high (62%). Against 46 measured levels of main-group defects in bulk crystals, placed in the middle of such stacks' channels, HSE06 gave a value for 43, and was 0.13 eV off on average (7% of the gap). That missed our marks, but beat predicting no change between like cases. Against 24 measured levels of transition metals placed likewise, HSE06 was 0.18 eV off on average (13% of the gap). That passed our check. Against 9 measured levels in insulators, which are less surely assigned, HSE06 gave a value for 7, and was 0.54 eV off on average (8% of the insulator's calculated gap), mostly too low. That missed our marks, but beat predicting no change between like cases. Against 36 measured valence offsets at insulators, HSE06 was 0.73 eV off on average (36% of their size), mostly too low. That missed our marks, but beat predicting no change between like cases. HSE06's isotropic hyperfine couplings were a median of 22% from 9 measured ones. That missed our marks, but beat predicting no change between like cases."], "members": [{"member": "in charge +1, 0.2 Å into the amorphous HfO₂ from interface 1, monolayer MoS₂ under amorphous HfO₂; in charge 0, 0.3 Å into the monolayer MoS₂ from interface 1, monolayer MoS₂ under amorphous HfO₂ (started beside O160)", "note": "In HSE06 these two charges are never the lowest together. In charge −1 the atoms ended in different forms in HSE06 and r²SCAN, so part of their difference is one of structure.", "HSE06": 4.04, "TASK": 3.9, "r²SCAN": 3.59}, {"member": "in charge +1, 3.7 Å into the amorphous HfO₂ from interface 1, monolayer MoS₂ under amorphous HfO₂; in charge 0, 4.3 Å into the amorphous HfO₂ from interface 1, monolayer MoS₂ under amorphous HfO₂ (started beside O166)", "note": "In HSE06 these two charges are never the lowest together.", "HSE06": 4.81, "HISS": 5.08, "TASK": 4.68, "r²SCAN": 4.16}], "agreement": {"margin": 0.05, "TASK against HSE06": {"on_each_member's_sign": {"agree": 2, "disagree": 0}, "on_each_pair's_order": {"agree": 1, "disagree": 0}, "mean_difference": -0.135, "mean_absolute_difference_as_percent_of_the_mean_size": 3.1, "mean_absolute_difference_in_changes_between_members_as_percent_of_their_mean_size": 1.3}, "r²SCAN against HSE06": {"on_each_member's_sign": {"agree": 2, "disagree": 0}, "on_each_pair's_order": {"agree": 1, "disagree": 0}, "mean_difference": -0.55, "mean_absolute_difference_as_percent_of_the_mean_size": 12.4, "mean_absolute_difference_in_changes_between_members_as_percent_of_their_mean_size": 26.0}}}, {"quantity": "the formation energy of charge +1, in eV, with atoms exchanged with their elements and the Fermi level at the valence edge of monolayer MoS₂"}, {"quantity": "the level 0/−1, in eV over the valence edge of monolayer MoS₂", "methods_and_checks": ["Plane-wave PAW DFT, with waves that fade out about a cutoff of 510 eV and end at 561, the one k-point (¼, ¼, ¼) and 0.01 eV of Gaussian smearing. The meta-GGA r²SCAN and the screened hybrid HSE06 each relaxed all the atoms, at a fixed lattice. In this stack r²SCAN has rVV10 and HSE06 has D3(BJ), and the others have no dispersion. In the model that corrects for periodic images, the sheet has its bulk crystal's permittivities over one layer's spacing, and a further 0.6 Å of vacuum, with smoothed edges, parts it from the insulator on each side. That width was fitted to the far atoms' potentials in 58 charged states of such stacks with glasses, and in five with h-BN. Each cell is a periodic stack of 200 to 350 atoms or so, and a charge's images are corrected for in a model of layered dielectrics. Each charge has the lowest form that a search found near that site with the charge kept at the defect. Where a level lies outside the stack's gap, one of its charges is only metastable, and may lie several eV over a form that gives its carrier to the bands. A layer's band edges are calculated apart, in the same functional on a k-mesh, and lined up by the potential at its inner atoms. They are the bulk material's, and lack a thin layer's confinement, though a monolayer's are those of the lone sheet. A crystal's have r²SCAN's shift from spin–orbit coupling, which nothing else has, and a glass's lie in the tails of its bands. Against 10 measured levels of dangling bonds at Si and SiC under SiO₂, HSE06 was 0.58 eV off on average (28% of the gap). That failed our check, as it did no better between like cases than predicting no change. On Si its +1/0 levels were on average 0.31 eV too low (28%), and its 0/−1 levels 0.13 eV too high (12%). On SiC those of a C adatom over a second-layer C, which may not be the measured centre, were 2.01 eV too high (62%). Against 46 measured levels of main-group defects in bulk crystals, placed in the middle of such stacks' channels, HSE06 gave a value for 43, and was 0.13 eV off on average (7% of the gap). That missed our marks, but beat predicting no change between like cases. Against 24 measured levels of transition metals placed likewise, HSE06 was 0.18 eV off on average (13% of the gap). That passed our check. Against 9 measured levels in insulators, which are less surely assigned, HSE06 gave a value for 7, and was 0.54 eV off on average (8% of the insulator's calculated gap), mostly too low. That missed our marks, but beat predicting no change between like cases. Against 36 measured valence offsets at insulators, HSE06 was 0.73 eV off on average (36% of their size), mostly too low. That missed our marks, but beat predicting no change between like cases. HSE06's isotropic hyperfine couplings were a median of 22% from 9 measured ones. That missed our marks, but beat predicting no change between like cases."], "members": [{"member": "in charge 0, 0.3 Å into the monolayer MoS₂ from interface 1, monolayer MoS₂ under amorphous HfO₂; in charge −1, 0.9 Å into the amorphous HfO₂ from interface 1, monolayer MoS₂ under amorphous HfO₂ (started beside O160)", "note": "In HSE06 these two charges are never the lowest together. In charge −1 the atoms ended in different forms in HSE06 and r²SCAN, so part of their difference is one of structure.", "HSE06": 1.43, "TASK": 1.28, "r²SCAN": 0.94}, {"member": "in charge 0, 4.3 Å into the amorphous HfO₂ from interface 1, monolayer MoS₂ under amorphous HfO₂; in charge −1, 2.5 Å into the amorphous HfO₂ from interface 1, monolayer MoS₂ under amorphous HfO₂ (started beside O166)", "note": "In HSE06 these two charges are never the lowest together.", "HSE06": 0.78, "HISS": 0.84, "TASK": 0.59, "r²SCAN": 0.57}], "agreement": {"margin": 0.05, "TASK against HSE06": {"on_each_member's_sign": {"agree": 2, "disagree": 0}, "on_each_pair's_order": {"agree": 1, "disagree": 0}, "mean_difference": -0.17, "mean_absolute_difference_as_percent_of_the_mean_size": 15.4, "mean_absolute_difference_in_changes_between_members_as_percent_of_their_mean_size": 6.2}, "r²SCAN against HSE06": {"on_each_member's_sign": {"agree": 2, "disagree": 0}, "on_each_pair's_order": {"agree": 1, "disagree": 0}, "mean_difference": -0.35, "mean_absolute_difference_as_percent_of_the_mean_size": 31.7, "mean_absolute_difference_in_changes_between_members_as_percent_of_their_mean_size": 43.1}}}, {"quantity": "the level +1/−1, in eV over the valence edge of monolayer MoS₂", "methods_and_checks": ["Plane-wave PAW DFT, with waves that fade out about a cutoff of 510 eV and end at 561, the one k-point (¼, ¼, ¼) and 0.01 eV of Gaussian smearing. The meta-GGA r²SCAN and the screened hybrid HSE06 each relaxed all the atoms, at a fixed lattice. In this stack r²SCAN has rVV10 and HSE06 has D3(BJ), and the others have no dispersion. In the model that corrects for periodic images, the sheet has its bulk crystal's permittivities over one layer's spacing, and a further 0.6 Å of vacuum, with smoothed edges, parts it from the insulator on each side. That width was fitted to the far atoms' potentials in 58 charged states of such stacks with glasses, and in five with h-BN. Each cell is a periodic stack of 200 to 350 atoms or so, and a charge's images are corrected for in a model of layered dielectrics. Each charge has the lowest form that a search found near that site with the charge kept at the defect. Where a level lies outside the stack's gap, one of its charges is only metastable, and may lie several eV over a form that gives its carrier to the bands. A layer's band edges are calculated apart, in the same functional on a k-mesh, and lined up by the potential at its inner atoms. They are the bulk material's, and lack a thin layer's confinement, though a monolayer's are those of the lone sheet. A crystal's have r²SCAN's shift from spin–orbit coupling, which nothing else has, and a glass's lie in the tails of its bands. Against 10 measured levels of dangling bonds at Si and SiC under SiO₂, HSE06 was 0.58 eV off on average (28% of the gap). That failed our check, as it did no better between like cases than predicting no change. On Si its +1/0 levels were on average 0.31 eV too low (28%), and its 0/−1 levels 0.13 eV too high (12%). On SiC those of a C adatom over a second-layer C, which may not be the measured centre, were 2.01 eV too high (62%). Against 46 measured levels of main-group defects in bulk crystals, placed in the middle of such stacks' channels, HSE06 gave a value for 43, and was 0.13 eV off on average (7% of the gap). That missed our marks, but beat predicting no change between like cases. Against 24 measured levels of transition metals placed likewise, HSE06 was 0.18 eV off on average (13% of the gap). That passed our check. Against 9 measured levels in insulators, which are less surely assigned, HSE06 gave a value for 7, and was 0.54 eV off on average (8% of the insulator's calculated gap), mostly too low. That missed our marks, but beat predicting no change between like cases. Against 36 measured valence offsets at insulators, HSE06 was 0.73 eV off on average (36% of their size), mostly too low. That missed our marks, but beat predicting no change between like cases. HSE06's isotropic hyperfine couplings were a median of 22% from 9 measured ones. That missed our marks, but beat predicting no change between like cases."], "members": [{"member": "in charge +1, 0.2 Å into the amorphous HfO₂ from interface 1, monolayer MoS₂ under amorphous HfO₂; in charge −1, 0.9 Å into the amorphous HfO₂ from interface 1, monolayer MoS₂ under amorphous HfO₂ (started beside O124)", "HSE06": 2.73, "HISS": 2.91, "TASK": 2.59, "r²SCAN": 2.29}, {"member": "in charge +1, 0.2 Å into the amorphous HfO₂ from interface 1, monolayer MoS₂ under amorphous HfO₂; in charge −1, 0.9 Å into the amorphous HfO₂ from interface 1, monolayer MoS₂ under amorphous HfO₂ (started beside O160)", "note": "In charge −1 the atoms ended in different forms in HSE06 and r²SCAN, so part of their difference is one of structure.", "HSE06": 2.73, "HISS": 2.91, "TASK": 2.59, "r²SCAN": 2.27}, {"member": "in charge +1, 0.2 Å into the amorphous HfO₂ from interface 1, monolayer MoS₂ under amorphous HfO₂; in charge −1, 1.0 Å into the amorphous HfO₂ from interface 1, monolayer MoS₂ under amorphous HfO₂ (started beside S7)", "HSE06": 2.72, "HISS": 2.91, "TASK": 2.56, "r²SCAN": 2.28}, {"member": "in charge +1, 3.7 Å into the amorphous HfO₂ from interface 1, monolayer MoS₂ under amorphous HfO₂; in charge −1, 2.5 Å into the amorphous HfO₂ from interface 1, monolayer MoS₂ under amorphous HfO₂ (started beside O166)", "HSE06": 2.8, "HISS": 2.96, "TASK": 2.63, "r²SCAN": 2.36}, {"member": "in charge +1, 5.9 Å into the amorphous HfO₂ from interface 2, monolayer MoS₂ over amorphous HfO₂; in charge −1, 5.1 Å into the amorphous HfO₂ from interface 1, monolayer MoS₂ under amorphous HfO₂ (started beside O159)", "note": "Its own record counts from the other face of monolayer MoS₂, whose edge differs by -0.00 eV in HSE06. In a cell of twice the area, charge +1 relaxed to other bonds, which is part of its change there.", "HSE06": 3.26, "HISS": 3.45, "r²SCAN": 2.85}]}, {"quantity": "the formation energy of charge −1, in eV, with atoms exchanged with their elements and the Fermi level at the valence edge of monolayer MoS₂"}]}